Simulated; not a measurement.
{"property": "how strain changes a hop's barrier", "host": "rutile SnO2", "formula": "SnO2", "defect": "an interstitial Ar", "symbol": "Ar_i", "method": "Plane-wave PAW DFT, in a supercell of 120 sites with one k-point away from Γ, Gaussian smearing of 0.01 eV and no symmetry, at 0 K and without vibrations, dispersion or spin–orbit coupling. The starts are the lowest form and the highest saddle of the lowest path for long-range travel that a search with elastic bands had found in r²SCAN, without strain and with an older build. r²SCAN relaxed the atoms to 0.005 eV/Å without strain, and to 0.01 at each strain of the series. The saddle, to twice those forces, came from a minimum-mode search that tested its curvature and order once but not its ends, and was mostly followed by relaxations across that mode and our own Newton steps along it. HSE06 and PBEsol each moved the atoms again, without strain. Each method has its own lattice and elastic constants, and its cutoff's middle is 570 eV in r²SCAN, 510 eV in HSE06 and 510 eV in PBEsol. Each relaxed cell was searched for lower electronic states. A strained one starts from the unstrained structure and magnetic order, so another form may come lower under strain. Dipoles come from the stress less the perfect supercell's, averaged over the defect's own symmetry.", "known_error": "This kind missed its check against measurements. The main methods missed five measured migration volumes, all small, by 93% of their mean size on average. Only one was in a host with a gap, germanium, where r²SCAN has the right sign but over twice the size. No saddle's anisotropy was checked. A migration volume can depend on the supercell's size, mostly in oxides and Ge. In r²SCAN a larger supercell changed 13 of 77 migration volumes by over 10% and 0.5 Å³, with a median of 19% among those. Ten of them were among the 32 in oxides, and two among the five in Ge.", "definitions": "Strain and stress are positive in tension. The conventional cell's a lies along x and its b in the plane of x and y, and tensors are listed as xx, yy, zz, yz, xz and xy. The elastic dipole is minus the formation energy's slope in the strain, with the atoms' chemical potentials fixed. The relaxation volume is that energy's slope in the pressure, where 1 Å³ is 6.24 meV/GPa. It's the crystal's change of volume at a fixed number of sites. An atom's listed neighbours are only its nearest, and may leave out bonds that are over about a tenth longer. The barrier is the saddle's energy over the lowest form's, which needn't lie beside it, and leaves out the defect's formation. The migration dipole is the saddle's less the mean over the lowest form's orientations, and a positive migration volume means that pressure raises the barrier. Under biaxial strain the crystal is a film on the named plane with a free face, and under uniaxial stress a bar along the named direction with free sides, both by linear elasticity. Slopes are for the printed orientation under each equivalent plane or direction. The series takes at each sign the one that lowers the energy most, as if the defect could turn, and does so for the form and the saddle separately, so it gives the easiest copy of this hop, which needn't be enough for long-range travel. The barrier's slopes hold only while a strain splits the lowest form's orientations by less than kT.", "notes": ["This charge needn't be the stable one at a given Fermi level.", "Without strain, one such path runs only along one line, or any equivalent one, and the search found none as low that spreads further."], "host_crystal": {"space_group": "P4_2/mnm", "a_b_c_Å": {"r²SCAN": [4.76, 4.76, 3.201], "HSE06": [4.755, 4.755, 3.188], "PBEsol": [4.769, 4.769, 3.212]}, "volume_per_atom_Å3": {"r²SCAN": 12.08, "HSE06": 12.01, "PBEsol": 12.18}, "bulk_modulus_GPa": {"r²SCAN": 203, "HSE06": 206, "PBEsol": 187}, "elastic_constants_in_r²SCAN_GPa": {"C11": 255, "C12": 174, "C13": 152, "C33": 437, "C44": 100, "C66": 205}, "band_gap_eV": {"r²SCAN": 1.78, "HSE06": 2.94, "PBEsol": 0.92}, "gap_under_pressure_meV_per_GPa": {"r²SCAN": 53.5, "HSE06": 55.0, "PBEsol": 53.6}}, "lowest_form": {"charge": 0, "net_spin_μB": 0, "structure_in_r²SCAN": {"point_group_within_0.1_Å": "-4", "in_words": "One Ar lies between the sites, with 4 O at 2.37 Å and 4 Sn at 2.65 Å. The host's other largest moves are O by 0.49 Å, O by 0.49 Å, O by 0.49 Å and O by 0.49 Å.", "nearest_atoms_Å": ["Ar 0.00 0.00 0.00", "O 1.82 -1.25 0.85", "O -1.25 -1.82 -0.85", "O 1.25 1.82 -0.85", "O -1.82 1.25 0.85", "Sn 0.03 -2.53 0.80", "Sn -0.03 2.53 0.80", "Sn 2.53 0.03 -0.80", "Sn -2.53 -0.03 -0.80"]}, "Bader_charges_and_volumes_in_r²SCAN": "Ar -0.08 e and 14.4 Å³; the perfect host's O -1.31 e and 13.2 Å³; the perfect host's Sn +2.63 e and 9.9 Å³", "elastic_dipole_eV": {"r²SCAN": [18.1, 18.1, 11.7, 0.0, 0.0, 0.0], "HSE06": [18.4, 18.4, 11.3, 0.0, 0.0, 0.0], "PBEsol": [16.3, 16.3, 10.4, 0.0, 0.0, 0.0]}, "relaxation_volume_Å3": {"r²SCAN": 13.4, "HSE06": 13.4, "PBEsol": 13.2}}, "saddle": {"charge": 0, "net_spin_μB": 0, "structure_in_r²SCAN": {"point_group_within_0.1_Å": "2/m", "in_words": "One Ar lies between the sites, with 2 O at 2.34 Å, 4 O at 2.50 Å and 2 Sn at 2.57 Å. One O has 3 Sn at 2.14 to 2.25 Å and 1 Ar at 2.34 Å, and lies 0.62 Å from a site of O, which in the perfect crystal has 3 neighbours at a mean 2.06 Å. The host's other largest moves are O by 0.62 Å.", "nearest_atoms_Å": ["O 0.96 -0.67 0.00", "Ar -0.96 0.67 0.00", "Sn 1.49 0.65 -1.60", "Sn 1.49 0.65 1.60", "Sn -0.91 -1.91 0.00", "O -2.89 1.99 0.00", "O 0.07 2.27 -1.60", "O -2.00 -0.94 -1.60", "O -2.00 -0.94 1.60", "O 0.07 2.27 1.60", "Sn -1.01 3.24 0.00"]}, "Bader_charges_and_volumes_in_r²SCAN": "Ar -0.08 e and 14.5 Å³; O -1.24 e and 11.9 Å³", "elastic_dipole_eV": {"r²SCAN": [19.5, 20.0, 12.7, 0.0, 0.0, -2.2], "HSE06": [20.0, 20.2, 12.4, 0.0, 0.0, -2.0], "PBEsol": [17.5, 18.2, 11.6, 0.0, 0.0, -2.0]}, "relaxation_volume_Å3": {"r²SCAN": 14.6, "HSE06": 14.6, "PBEsol": 14.4}}, "hop": {"largest_moves_between_its_ends": "Ar by (0.0, 0.0, -1.6) Å", "barrier_eV": {"r²SCAN": 0.25, "HSE06": 0.23, "PBEsol": 0.22}, "migration_dipole_eV": {"r²SCAN": [1.4, 1.9, 1.1, 0.0, 0.0, -2.2], "HSE06": [1.6, 1.8, 1.1, 0.0, 0.0, -2.0], "PBEsol": [1.1, 1.8, 1.2, 0.0, 0.0, -2.0]}, "migration_volume_Å3": {"r²SCAN": 1.2, "HSE06": 1.2, "PBEsol": 1.2}, "slopes_of_the_barrier": {"meV_per_%_of_biaxial_strain": {"(0 0 1)": {"r²SCAN": -26, "HSE06": -26, "PBEsol": -21}}, "meV_per_%_of_strain_under_uniaxial_stress": {"[1 0 0]": {"r²SCAN": -1, "HSE06": -4, "PBEsol": 1}, "[0 1 0]": {"r²SCAN": -9, "HSE06": -7, "PBEsol": -10}}}, "classical_rates_with_an_assumed_prefactor_of_1e13_per_s": {"at_400_°C": {"log10_of_hops_per_s": {"r²SCAN": 11.1, "HSE06": 11.3, "PBEsol": 11.4}, "factor_at_1_GPa_of_pressure": {"r²SCAN": 0.88, "HSE06": 0.88, "PBEsol": 0.88}, "range_of_the_methods_in_decades": 0.2}}}, "agreement_of_the_methods": "Each of the defect's volumes and slopes has 3 methods. Of the 5 that aren't close to zero, they agree on every sign, and their range is a median 2% of the largest size.", "series_in_r²SCAN": {"hydrostatic_pressure": {"volume_change_%": [-1.5, 0.0, 1.5], "pressure_GPa": [3.18, 0.0, -2.92], "lowest_form": {"change_in_formation_energy_meV": [253, 0, -255], "mean_distance_from_Ar_to_its_4_nearest_O_Å": [2.36, 2.367, 2.374]}, "saddle": {"change_in_formation_energy_meV": [277, 0, -278], "mean_distance_from_Ar_to_its_6_nearest_O_Å": [2.435, 2.444, 2.454]}, "barrier_eV": [0.272, 0.248, 0.225]}, "biaxial_strain_on_(0 0 1)": {"strain_%": [-2.0, -1.0, 0.0, 1.0, 2.0], "stress_GPa": [-6.9, -3.34, 0.0, 3.11, 6.0], "volume_change_per_unit_strain": 1.31, "lowest_form": {"change_in_formation_energy_meV": [528, 273, 0, -290, -600], "mean_distance_from_Ar_to_its_4_nearest_O_Å": [2.357, 2.361, 2.367, 2.375, 2.386]}, "saddle": {"change_in_formation_energy_meV": [582, 299, 0, -315, -651], "mean_distance_from_Ar_to_its_6_nearest_O_Å": [2.429, 2.436, 2.444, 2.454, 2.467]}, "barrier_eV": [0.302, 0.274, 0.248, 0.223, 0.197]}, "uniaxial_stress_along_[1 0 0]_unless_another_is_named": {"strain_%": [-1.0, 0.0, 1.0], "stress_GPa": [-1.27, 0.0, 1.29], "volume_change_per_unit_strain": 0.26, "lowest_form": {"change_in_formation_energy_meV": [59, 0, -54], "mean_distance_from_Ar_to_its_4_nearest_O_Å": [2.366, 2.367, 2.368]}, "saddle": {"direction": ["[1 0 0]", null, "[0 1 0]"], "change_in_formation_energy_meV": [59, 0, -62], "mean_distance_from_Ar_to_its_6_nearest_O_Å": [2.444, 2.444, 2.448]}, "barrier_eV": [0.248, 0.248, 0.239]}}, "run_times": ["r²SCAN relaxation and search for lower states of the perfect supercell, in the DFT code (120 atoms): 69 s on 8 vCPUs (AMD EPYC).", "r²SCAN relaxation and search for lower states, in the DFT code (121 atoms): 116 s on 8 vCPUs (AMD EPYC 9755).", "r²SCAN relaxations and searches for lower states under strain of the perfect supercell, in the DFT code, 4 runs (120 atoms): 148 to 257 s each on 8 vCPUs (AMD EPYC, Intel Xeon).", "r²SCAN relaxations and searches for lower states under strain, in the DFT code (121 atoms): 800 s on 8 vCPUs (AMD EPYC 9755).", "r²SCAN saddle search and search for lower states, in the DFT code (121 atoms): 511 s on 8 vCPUs (AMD EPYC 9755).", "r²SCAN saddle searches and searches for lower states under strain, in the DFT code (121 atoms): 1,026 s on 8 vCPUs (AMD EPYC 9755).", "HSE06 relaxation and search for lower states of the perfect supercell, in the DFT code (120 atoms): 27 s on one H200.", "HSE06 relaxation and search for lower states, in the DFT code (121 atoms): 23 s on one H100.", "HSE06 saddle search and search for lower states, in the DFT code (121 atoms): 24 s on one H100.", "PBEsol relaxation and search for lower states of the perfect supercell, in the DFT code (120 atoms): 44 s on 8 vCPUs (AMD EPYC).", "PBEsol relaxation and search for lower states, in the DFT code (121 atoms): 72 s on 8 vCPUs (AMD EPYC 9755).", "PBEsol saddle search and search for lower states, in the DFT code (121 atoms): 92 s on 8 vCPUs (AMD EPYC 9755)."]}